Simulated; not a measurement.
{"formula": "HgZnSe2", "space_group": "I-42d", "property": "point defect", "of": {"defect": "Nd on Hg's site"}, "method": {"name": "HSE06 supercell at one k-point, with the atoms held where r²SCAN+rVV10 left them after a search in PBEsol, and corrected for its size, with the 4f electrons of Nd held in the core, as many as Nd³⁺ has", "program": "VASP 6.6.1, with our DFT code for the band gap and the permittivities, and pydefect 0.10.1 for the correction", "known_error": "This sort of defect wasn't checked systematically, but donors' levels deeper than 0.1 eV were 0.3 eV from measured ones on average, and anion vacancies' 0.5 eV; any level at which the 4f shell of Nd gains or loses an electron is missing, and so is any charge that needs one."}, "notes": ["Charges from +1 to −1 were calculated, in a supercell of 48 atoms whose images lie 11.0 Å apart. There, at one mean-value k-point, away from Γ, VASP relaxed eleven defect structures with PBEsol, and then, with r²SCAN+rVV10, the best at each charge that the defect held. A relaxation stops, often at its first step in the second functional, once it is predicted to gain under 4 meV more in the first or 8 meV in the second, and that gain is counted. One that runs out of steps may have up to 50 meV left. The size correction (after Kumagai and Oba) uses a static permittivity of 14.5 to 17.3 by axis, from our DFT code's perturbation theory with r²SCAN. That functional gives this crystal a direct gap of only 0.48 eV, so the permittivity is a rough one, from a coarse k-mesh that avoids the points of high symmetry.", "Only the nearest neighbours are listed, so longer bonds may be left out.", "A shallow level's depth isn't the hybrid's own, since the model takes its mass and permittivity from the study in r²SCAN."], "caution": "Some of these results are doubtful; see the notes after them.", "values": {"host_band_gap_eV": 1.0, "stable_charges": [1, 0], "transition_levels": [{"charges": "+1/0", "above_valence_band_eV": 1.0, "below_conduction_band_eV": 0.0, "kind": "shallow donor"}]}, "structure": {"cell": {"a": 5.914, "c": 11.631}, "sites": [["Hg", "4a", 0, 0, 0], ["Zn", "4b", 0, 0, 0.5], ["Se", "8d", 0.2815, 0.25, 0.125]], "relaxed_in": "r²SCAN+rVV10", "starting_structure": "a calculated one from the Alexandria database"}, "ground_state": {"method": "r²SCAN+rVV10", "program": "our DFT code", "energy_above_hull_meV_per_atom": 17, "magnetic_order": "none"}, "notes_on_the_results": {"notes": ["VASP then ran HSE06 on two of the defect's structures and on the perfect cell, with the atoms held. Those are the states that were stable in r²SCAN or might become so, and the hybrid hasn't tested any other charge. The valence-band top is the perfect cell's highest level, moved by r²SCAN's step from its k-point to the true top, and the gap of 1.0 eV is HSE06's by our DFT code. These values leave out spin–orbit coupling, which narrows the ground state's gap by 0.08 eV.", "As the Fermi level rises through the gap, the defect's charge goes from +1 to 0. (+1/0) is shallow: no deeper state of its electron was found, and a hydrogen-like model with a calculated band mass of 0.076 free-electron masses binds it by under 0.01 eV. No negative state was found to be stable in the gap.", "Counting from the valence-band top, the study from r²SCAN+rVV10's energies, in the same gap, has (+1/0) shallow, under 0.01 eV from the conduction-band bottom by a hydrogen-like model.", "At a charge of +1, it has 4 Se at 2.81 Å, where Hg had 4 Se at 2.66 Å.", "In HSE06 some of the charge is in a band at a charge of 0, so that state is left out.", "The 4f electrons of Nd are held in the core, so any band edge, level or trapping that they would bring is left out. At a charge of −1 the extra electrons spread widely from each of the search's usual starting structures that settled in PBEsol, whose conduction band lies too low. So four distorted starting structures were relaxed again at a k-point where that band lies 0.61 eV higher. The lowest structure that kept those electrons localised was relaxed in r²SCAN+rVV10 at the usual k-point, and kept them there too.", "These further numbers aren't settled. A state at a charge of 0 isn't counted, since some of the charge is in a band. If it is counted, then by HSE06's own states, at +1 and 0, (+1/0) lies 1.07 eV inside the conduction band. The energy of so spread an electron depends on the cell. At its one k-point, the perfect crystal's lowest empty level lies 1.27 eV above the conduction-band bottom, and the electron gains up to 0.11 eV by exchange with itself.", "The remaining notes are on the crystal's structure and ground state.", "Only estimates put some other structures of this formula higher, so one may still be lower. They rest partly on a stored DFT result in our DFT code's r²SCAN, shifted by a fit to the scale of our DFT code's r²SCAN+rVV10, and partly on a structure that a learned potential relaxed, and DFT didn't.", "In r²SCAN+rVV10, a gap as narrow as this crystal's is often half the real one, or less."]}, "run_times": {"this_property": ["Our DFT code, r²SCAN single point, 2 runs (8 atoms): 8 s (75 k-points) and 15 s (200 k-points) on 4 vCPUs (AMD EPYC).", "Our DFT code, r²SCAN single point with band energies, 2 runs (8 atoms, 147 k-points): 8 s (bands at 3 k-points) and 23 s (bands at 70 k-points) on 4 vCPUs (AMD EPYC).", "Our DFT code, HSE06 single point (8 atoms, 75 k-points): 44 s on 16 vCPUs (Intel Xeon).", "Our DFT code, r²SCAN single point with band energies (8 atoms, 5×5×5 k-mesh, bands at 4 k-points): 14 s on 4 vCPUs (Intel Xeon).", "Our DFT code, r²SCAN DFPT permittivity and Born charges with their ground state (8 atoms, 75 k-points): 23 min on 4 vCPUs (Intel Xeon).", "Our DFT code, r²SCAN DFPT Γ-point phonons with their ground state (8 atoms, 75 k-points): 12 min on 16 vCPUs (Intel Xeon).", "pydefect, finite-size charge corrections, 12 runs: 2 to 3 s each on 4 vCPUs, summing to 31 s.", "Its runs, timed or not, include those on the perfect crystal, and the semilocal search for the defect's structures."]}}